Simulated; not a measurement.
{"series": "the As vacancy in a stack of Al₂O₃ on In-terminated InAs(001), by its depth at interface 1, the upper cation-terminated (001) face of InAs under Al₂O₃", "what_changes": "its depth, and with it the local bonds and strain, and the potential of any built-in field, which in a glass is an accident of this small cell", "about": "These values are gathered from the members' own records, and the series may have further members that aren't given here. A pair of members is compared in the methods that have both. The methods disagree on it if two put it in opposite orders, each by more than any stated margin, and it's otherwise too close to tell if one is within that margin. Signs are counted likewise. A percentage is null where the mean size is within the margin. Agreement between methods doesn't show that they're right.", "quantities": [{"quantity": "the level +3/+2, in eV over the valence edge of InAs", "methods_and_checks": ["Plane-wave PAW DFT, with waves that fade out about a cutoff of 510 eV and end at 561, the one k-point (¼, ¼, ¼) and 0.01 eV of Gaussian smearing. The meta-GGA r²SCAN and the screened hybrid HSE06 each relaxed all the atoms, at a fixed lattice. Each cell is a periodic stack of 200 to 350 atoms or so, and a charge's images are corrected for in a model of layered dielectrics. Each charge has the lowest form that a search found near that site with the charge kept at the defect. Where a level lies outside the stack's gap, one of its charges is only metastable, and may lie several eV over a form that gives its carrier to the bands. A layer's band edges are calculated apart, in the same functional on a k-mesh, and lined up by the potential at its inner atoms. They are the bulk material's, and lack a thin layer's confinement, though a monolayer's are those of the lone sheet. A crystal's have r²SCAN's shift from spin–orbit coupling, which nothing else has, and a glass's lie in the tails of its bands. Against 10 measured levels of dangling bonds at Si and SiC under SiO₂, HSE06 was 0.58 eV off on average (28% of the gap). That failed our check, as it did no better between like cases than predicting no change. On Si its +1/0 levels were on average 0.31 eV too low (28%), and its 0/−1 levels 0.13 eV too high (12%). On SiC those of a C adatom over a second-layer C, which may not be the measured centre, were 2.01 eV too high (62%). Against 46 measured levels of main-group defects in bulk crystals, placed in the middle of such stacks' channels, HSE06 gave a value for 43, and was 0.13 eV off on average (7% of the gap). That missed our marks, but beat predicting no change between like cases. Against 24 measured levels of transition metals placed likewise, HSE06 was 0.18 eV off on average (13% of the gap). That passed our check. Against 9 measured levels in insulators, which are less surely assigned, HSE06 gave a value for 7, and was 0.54 eV off on average (8% of the insulator's calculated gap), mostly too low. That missed our marks, but beat predicting no change between like cases. Against 36 measured valence offsets at insulators, HSE06 was 0.73 eV off on average (36% of their size), mostly too low. That missed our marks, but beat predicting no change between like cases. HSE06's isotropic hyperfine couplings were a median of 22% from 9 measured ones. That missed our marks, but beat predicting no change between like cases."], "members": [{"member": "8.2 Å into the InAs from interface 2, the lower cation-terminated (001) face of InAs under Al₂O₃ (at As46, which was bonded to four In)", "note": "In HSE06 these two charges are never the lowest together. In HSE06 these atoms have left their sites in the clean stack, by up to 1.6 Å: in charge −3, In49. The energies and levels of such a charge include that rearrangement. In a cell of twice the area, charge −2 didn't stay at the defect or gave no result, so it may be bound only by the small cell.", "HSE06": 0.29, "HISS": 0.42, "TASK": -0.04, "r²SCAN": 0.04}, {"member": "2.0 Å into the InAs from interface 1, the upper cation-terminated (001) face of InAs under Al₂O₃ (at As78, which was bonded to four In)", "note": "In HSE06 these two charges are never the lowest together. In r²SCAN charge +1 lies 1.03 eV lower, by its relaxation alone, once the defect has moved to a site nearby, which isn't counted here. In HSE06 charge +2 lies 0.74 eV lower, by its relaxation alone, once the defect has moved to a site nearby, which isn't counted here. In HSE06 these atoms have left their sites in the clean stack, by up to 3.1 Å: in charge +3, +2, +1 and 0, As79; in charge −1, As79 and In86; in charge −2 and −3, In86. The energies and levels of such a charge include that rearrangement. In HSE06's charge +2, +1 and 0 the stack has rebonded well beyond the defect, and an atom over 5 Å away has moved by over 1 Å. Its energy and levels include that rearrangement. In HSE06's charge +3, +2, +1, 0 and −1 one of the stack's own H atoms has left its bond (In88–H100), which makes another defect. Its energy and levels include that reaction. A cell of twice the area moves HSE06's energy of charge +3 by -0.27 eV, so the values aren't converged to better than that. In a cell of twice the area, charge +3, +2, +1 and −3 relaxed to other bonds, which is part of its change there. In a cell of twice the area, charge 0 didn't stay at the defect or gave no result, so it may be bound only by the small cell.", "HSE06": 0.23, "HISS": 0.41, "TASK": 0.14}], "agreement": {"margin": 0.05, "HISS against HSE06": {"on_each_member's_sign": {"agree": 2, "disagree": 0}, "on_each_pair's_order": {"agree": 0, "disagree": 0, "too_close_to_tell": 1}, "mean_difference": 0.155, "mean_absolute_difference_as_percent_of_the_mean_size": 59.6, "mean_absolute_difference_in_changes_between_members_as_percent_of_their_mean_size": 83.3}, "TASK against HSE06": {"on_each_member's_sign": {"agree": 1, "disagree": 0, "too_close_to_tell": 1}, "on_each_pair's_order": {"agree": 0, "disagree": 1}, "mean_difference": -0.21, "mean_absolute_difference_as_percent_of_the_mean_size": 80.8, "mean_absolute_difference_in_changes_between_members_as_percent_of_their_mean_size": 400.0}}}, {"quantity": "the level +3/+1, in eV over the valence edge of InAs", "methods_and_checks": ["Plane-wave PAW DFT, with waves that fade out about a cutoff of 510 eV and end at 561, the one k-point (¼, ¼, ¼) and 0.01 eV of Gaussian smearing. The meta-GGA r²SCAN and the screened hybrid HSE06 each relaxed all the atoms, at a fixed lattice. Each cell is a periodic stack of 200 to 350 atoms or so, and a charge's images are corrected for in a model of layered dielectrics. Each charge has the lowest form that a search found near that site with the charge kept at the defect. Where a level lies outside the stack's gap, one of its charges is only metastable, and may lie several eV over a form that gives its carrier to the bands. A layer's band edges are calculated apart, in the same functional on a k-mesh, and lined up by the potential at its inner atoms. They are the bulk material's, and lack a thin layer's confinement, though a monolayer's are those of the lone sheet. A crystal's have r²SCAN's shift from spin–orbit coupling, which nothing else has, and a glass's lie in the tails of its bands. Against 10 measured levels of dangling bonds at Si and SiC under SiO₂, HSE06 was 0.58 eV off on average (28% of the gap). That failed our check, as it did no better between like cases than predicting no change. On Si its +1/0 levels were on average 0.31 eV too low (28%), and its 0/−1 levels 0.13 eV too high (12%). On SiC those of a C adatom over a second-layer C, which may not be the measured centre, were 2.01 eV too high (62%). Against 46 measured levels of main-group defects in bulk crystals, placed in the middle of such stacks' channels, HSE06 gave a value for 43, and was 0.13 eV off on average (7% of the gap). That missed our marks, but beat predicting no change between like cases. Against 24 measured levels of transition metals placed likewise, HSE06 was 0.18 eV off on average (13% of the gap). That passed our check. Against 9 measured levels in insulators, which are less surely assigned, HSE06 gave a value for 7, and was 0.54 eV off on average (8% of the insulator's calculated gap), mostly too low. That missed our marks, but beat predicting no change between like cases. Against 36 measured valence offsets at insulators, HSE06 was 0.73 eV off on average (36% of their size), mostly too low. That missed our marks, but beat predicting no change between like cases. HSE06's isotropic hyperfine couplings were a median of 22% from 9 measured ones. That missed our marks, but beat predicting no change between like cases."], "members": [{"member": "8.2 Å into the InAs from interface 2, the lower cation-terminated (001) face of InAs under Al₂O₃ (at As46, which was bonded to four In)", "note": "In HSE06 these atoms have left their sites in the clean stack, by up to 1.6 Å: in charge −3, In49. The energies and levels of such a charge include that rearrangement. In a cell of twice the area, charge −2 didn't stay at the defect or gave no result, so it may be bound only by the small cell.", "HSE06": -0.01, "HISS": 0.16, "TASK": -0.37, "r²SCAN": -0.23}, {"member": "2.0 Å into the InAs from interface 1, the upper cation-terminated (001) face of InAs under Al₂O₃ (at As78, which was bonded to four In)", "note": "In r²SCAN charge +1 lies 1.03 eV lower, by its relaxation alone, once the defect has moved to a site nearby, which isn't counted here. In HSE06 charge +2 lies 0.74 eV lower, by its relaxation alone, once the defect has moved to a site nearby, which isn't counted here. In HSE06 these atoms have left their sites in the clean stack, by up to 3.1 Å: in charge +3, +2, +1 and 0, As79; in charge −1, As79 and In86; in charge −2 and −3, In86. The energies and levels of such a charge include that rearrangement. In HSE06's charge +2, +1 and 0 the stack has rebonded well beyond the defect, and an atom over 5 Å away has moved by over 1 Å. Its energy and levels include that rearrangement. In HSE06's charge +3, +2, +1, 0 and −1 one of the stack's own H atoms has left its bond (In88–H100), which makes another defect. Its energy and levels include that reaction. A cell of twice the area moves HSE06's energy of charge +3 by -0.27 eV, so the values aren't converged to better than that. In a cell of twice the area, charge +3, +2, +1 and −3 relaxed to other bonds, which is part of its change there. In a cell of twice the area, charge 0 didn't stay at the defect or gave no result, so it may be bound only by the small cell.", "HSE06": 0.1, "HISS": 0.25, "TASK": 0.0}], "agreement": {"margin": 0.05, "HISS against HSE06": {"on_each_member's_sign": {"agree": 1, "disagree": 0, "too_close_to_tell": 1}, "on_each_pair's_order": {"agree": 1, "disagree": 0}, "mean_difference": 0.16, "mean_absolute_difference_as_percent_of_the_mean_size": 290.9, "mean_absolute_difference_in_changes_between_members_as_percent_of_their_mean_size": 18.2}, "TASK against HSE06": {"on_each_member's_sign": {"agree": 0, "disagree": 0, "too_close_to_tell": 2}, "on_each_pair's_order": {"agree": 1, "disagree": 0}, "mean_difference": -0.23, "mean_absolute_difference_as_percent_of_the_mean_size": 418.2, "mean_absolute_difference_in_changes_between_members_as_percent_of_their_mean_size": 236.4}}}, {"quantity": "the level +2/+1, in eV over the valence edge of InAs", "methods_and_checks": ["Plane-wave PAW DFT, with waves that fade out about a cutoff of 510 eV and end at 561, the one k-point (¼, ¼, ¼) and 0.01 eV of Gaussian smearing. The meta-GGA r²SCAN and the screened hybrid HSE06 each relaxed all the atoms, at a fixed lattice. Each cell is a periodic stack of 200 to 350 atoms or so, and a charge's images are corrected for in a model of layered dielectrics. Each charge has the lowest form that a search found near that site with the charge kept at the defect. Where a level lies outside the stack's gap, one of its charges is only metastable, and may lie several eV over a form that gives its carrier to the bands. A layer's band edges are calculated apart, in the same functional on a k-mesh, and lined up by the potential at its inner atoms. They are the bulk material's, and lack a thin layer's confinement, though a monolayer's are those of the lone sheet. A crystal's have r²SCAN's shift from spin–orbit coupling, which nothing else has, and a glass's lie in the tails of its bands. Against 10 measured levels of dangling bonds at Si and SiC under SiO₂, HSE06 was 0.58 eV off on average (28% of the gap). That failed our check, as it did no better between like cases than predicting no change. On Si its +1/0 levels were on average 0.31 eV too low (28%), and its 0/−1 levels 0.13 eV too high (12%). On SiC those of a C adatom over a second-layer C, which may not be the measured centre, were 2.01 eV too high (62%). Against 46 measured levels of main-group defects in bulk crystals, placed in the middle of such stacks' channels, HSE06 gave a value for 43, and was 0.13 eV off on average (7% of the gap). That missed our marks, but beat predicting no change between like cases. Against 24 measured levels of transition metals placed likewise, HSE06 was 0.18 eV off on average (13% of the gap). That passed our check. Against 9 measured levels in insulators, which are less surely assigned, HSE06 gave a value for 7, and was 0.54 eV off on average (8% of the insulator's calculated gap), mostly too low. That missed our marks, but beat predicting no change between like cases. Against 36 measured valence offsets at insulators, HSE06 was 0.73 eV off on average (36% of their size), mostly too low. That missed our marks, but beat predicting no change between like cases. HSE06's isotropic hyperfine couplings were a median of 22% from 9 measured ones. That missed our marks, but beat predicting no change between like cases."], "members": [{"member": "8.2 Å into the InAs from interface 2, the lower cation-terminated (001) face of InAs under Al₂O₃ (at As46, which was bonded to four In)", "note": "In HSE06 these two charges are never the lowest together. In HSE06 these atoms have left their sites in the clean stack, by up to 1.6 Å: in charge −3, In49. The energies and levels of such a charge include that rearrangement. In a cell of twice the area, charge −2 didn't stay at the defect or gave no result, so it may be bound only by the small cell.", "HSE06": -0.3, "HISS": -0.09, "TASK": -0.7, "r²SCAN": -0.5}, {"member": "2.0 Å into the InAs from interface 1, the upper cation-terminated (001) face of InAs under Al₂O₃ (at As78, which was bonded to four In)", "note": "In HSE06 these two charges are never the lowest together. In r²SCAN charge +1 lies 1.03 eV lower, by its relaxation alone, once the defect has moved to a site nearby, which isn't counted here. In HSE06 charge +2 lies 0.74 eV lower, by its relaxation alone, once the defect has moved to a site nearby, which isn't counted here. In HSE06 these atoms have left their sites in the clean stack, by up to 3.1 Å: in charge +3, +2, +1 and 0, As79; in charge −1, As79 and In86; in charge −2 and −3, In86. The energies and levels of such a charge include that rearrangement. In HSE06's charge +2, +1 and 0 the stack has rebonded well beyond the defect, and an atom over 5 Å away has moved by over 1 Å. Its energy and levels include that rearrangement. In HSE06's charge +3, +2, +1, 0 and −1 one of the stack's own H atoms has left its bond (In88–H100), which makes another defect. Its energy and levels include that reaction. A cell of twice the area moves HSE06's energy of charge +3 by -0.27 eV, so the values aren't converged to better than that. In a cell of twice the area, charge +3, +2, +1 and −3 relaxed to other bonds, which is part of its change there. In a cell of twice the area, charge 0 didn't stay at the defect or gave no result, so it may be bound only by the small cell.", "HSE06": -0.03, "HISS": 0.09, "r²SCAN": -0.2}]}, {"quantity": "the level +1/0, in eV over the valence edge of InAs", "methods_and_checks": ["Plane-wave PAW DFT, with waves that fade out about a cutoff of 510 eV and end at 561, the one k-point (¼, ¼, ¼) and 0.01 eV of Gaussian smearing. The meta-GGA r²SCAN and the screened hybrid HSE06 each relaxed all the atoms, at a fixed lattice. Each cell is a periodic stack of 200 to 350 atoms or so, and a charge's images are corrected for in a model of layered dielectrics. Each charge has the lowest form that a search found near that site with the charge kept at the defect. Where a level lies outside the stack's gap, one of its charges is only metastable, and may lie several eV over a form that gives its carrier to the bands. A layer's band edges are calculated apart, in the same functional on a k-mesh, and lined up by the potential at its inner atoms. They are the bulk material's, and lack a thin layer's confinement, though a monolayer's are those of the lone sheet. A crystal's have r²SCAN's shift from spin–orbit coupling, which nothing else has, and a glass's lie in the tails of its bands. Against 10 measured levels of dangling bonds at Si and SiC under SiO₂, HSE06 was 0.58 eV off on average (28% of the gap). That failed our check, as it did no better between like cases than predicting no change. On Si its +1/0 levels were on average 0.31 eV too low (28%), and its 0/−1 levels 0.13 eV too high (12%). On SiC those of a C adatom over a second-layer C, which may not be the measured centre, were 2.01 eV too high (62%). Against 46 measured levels of main-group defects in bulk crystals, placed in the middle of such stacks' channels, HSE06 gave a value for 43, and was 0.13 eV off on average (7% of the gap). That missed our marks, but beat predicting no change between like cases. Against 24 measured levels of transition metals placed likewise, HSE06 was 0.18 eV off on average (13% of the gap). That passed our check. Against 9 measured levels in insulators, which are less surely assigned, HSE06 gave a value for 7, and was 0.54 eV off on average (8% of the insulator's calculated gap), mostly too low. That missed our marks, but beat predicting no change between like cases. Against 36 measured valence offsets at insulators, HSE06 was 0.73 eV off on average (36% of their size), mostly too low. That missed our marks, but beat predicting no change between like cases. HSE06's isotropic hyperfine couplings were a median of 22% from 9 measured ones. That missed our marks, but beat predicting no change between like cases."], "members": [{"member": "8.2 Å into the InAs from interface 2, the lower cation-terminated (001) face of InAs under Al₂O₃ (at As46, which was bonded to four In)", "note": "In HSE06 these two charges are never the lowest together. In HSE06 these atoms have left their sites in the clean stack, by up to 1.6 Å: in charge −3, In49. The energies and levels of such a charge include that rearrangement. In a cell of twice the area, charge −2 didn't stay at the defect or gave no result, so it may be bound only by the small cell.", "HSE06": 0.74, "r²SCAN": 0.48}, {"member": "5.1 Å into the InAs from interface 1, the upper cation-terminated (001) face of InAs under Al₂O₃ (at As62, which was bonded to four In)", "note": "In HSE06 these two charges are never the lowest together. In HSE06's charge −3 a neighbouring In has moved into the vacant site and left its own, which makes another defect. So a level between such a charge and another joins two different defects. In charge +1 and 0 the atoms ended in different forms in HSE06 and r²SCAN, so part of their difference is one of structure.", "HSE06": 0.75, "HISS": 0.95, "TASK": 0.57, "r²SCAN": 0.51}, {"member": "2.0 Å into the InAs from interface 1, the upper cation-terminated (001) face of InAs under Al₂O₃ (at As78, which was bonded to four In)", "note": "In HSE06 these two charges are never the lowest together. In r²SCAN charge +1 lies 1.03 eV lower, by its relaxation alone, once the defect has moved to a site nearby, which isn't counted here. In HSE06 charge +2 lies 0.74 eV lower, by its relaxation alone, once the defect has moved to a site nearby, which isn't counted here. In HSE06 these atoms have left their sites in the clean stack, by up to 3.1 Å: in charge +3, +2, +1 and 0, As79; in charge −1, As79 and In86; in charge −2 and −3, In86. The energies and levels of such a charge include that rearrangement. In HSE06's charge +2, +1 and 0 the stack has rebonded well beyond the defect, and an atom over 5 Å away has moved by over 1 Å. Its energy and levels include that rearrangement. In HSE06's charge +3, +2, +1, 0 and −1 one of the stack's own H atoms has left its bond (In88–H100), which makes another defect. Its energy and levels include that reaction. A cell of twice the area moves HSE06's energy of charge +3 by -0.27 eV, so the values aren't converged to better than that. In a cell of twice the area, charge +3, +2, +1 and −3 relaxed to other bonds, which is part of its change there. In a cell of twice the area, charge 0 didn't stay at the defect or gave no result, so it may be bound only by the small cell.", "HSE06": 1.08, "HISS": 1.3, "TASK": 1.03}]}, {"quantity": "the level +1/−1, in eV over the valence edge of InAs", "methods_and_checks": ["Plane-wave PAW DFT, with waves that fade out about a cutoff of 510 eV and end at 561, the one k-point (¼, ¼, ¼) and 0.01 eV of Gaussian smearing. The meta-GGA r²SCAN and the screened hybrid HSE06 each relaxed all the atoms, at a fixed lattice. Each cell is a periodic stack of 200 to 350 atoms or so, and a charge's images are corrected for in a model of layered dielectrics. Each charge has the lowest form that a search found near that site with the charge kept at the defect. Where a level lies outside the stack's gap, one of its charges is only metastable, and may lie several eV over a form that gives its carrier to the bands. A layer's band edges are calculated apart, in the same functional on a k-mesh, and lined up by the potential at its inner atoms. They are the bulk material's, and lack a thin layer's confinement, though a monolayer's are those of the lone sheet. A crystal's have r²SCAN's shift from spin–orbit coupling, which nothing else has, and a glass's lie in the tails of its bands. Against 10 measured levels of dangling bonds at Si and SiC under SiO₂, HSE06 was 0.58 eV off on average (28% of the gap). That failed our check, as it did no better between like cases than predicting no change. On Si its +1/0 levels were on average 0.31 eV too low (28%), and its 0/−1 levels 0.13 eV too high (12%). On SiC those of a C adatom over a second-layer C, which may not be the measured centre, were 2.01 eV too high (62%). Against 46 measured levels of main-group defects in bulk crystals, placed in the middle of such stacks' channels, HSE06 gave a value for 43, and was 0.13 eV off on average (7% of the gap). That missed our marks, but beat predicting no change between like cases. Against 24 measured levels of transition metals placed likewise, HSE06 was 0.18 eV off on average (13% of the gap). That passed our check. Against 9 measured levels in insulators, which are less surely assigned, HSE06 gave a value for 7, and was 0.54 eV off on average (8% of the insulator's calculated gap), mostly too low. That missed our marks, but beat predicting no change between like cases. Against 36 measured valence offsets at insulators, HSE06 was 0.73 eV off on average (36% of their size), mostly too low. That missed our marks, but beat predicting no change between like cases. HSE06's isotropic hyperfine couplings were a median of 22% from 9 measured ones. That missed our marks, but beat predicting no change between like cases."], "members": [{"member": "8.2 Å into the InAs from interface 2, the lower cation-terminated (001) face of InAs under Al₂O₃ (at As46, which was bonded to four In)", "note": "In HSE06 these atoms have left their sites in the clean stack, by up to 1.6 Å: in charge −3, In49. The energies and levels of such a charge include that rearrangement. In a cell of twice the area, charge −2 didn't stay at the defect or gave no result, so it may be bound only by the small cell.", "HSE06": 0.63, "HISS": 0.85, "TASK": 0.44, "r²SCAN": 0.4}, {"member": "5.1 Å into the InAs from interface 1, the upper cation-terminated (001) face of InAs under Al₂O₃ (at As62, which was bonded to four In)", "note": "In HSE06's charge −3 a neighbouring In has moved into the vacant site and left its own, which makes another defect. So a level between such a charge and another joins two different defects. In charge +1 and 0 the atoms ended in different forms in HSE06 and r²SCAN, so part of their difference is one of structure.", "HSE06": 0.65, "HISS": 0.86, "TASK": 0.54, "r²SCAN": 0.39}, {"member": "2.0 Å into the InAs from interface 1, the upper cation-terminated (001) face of InAs under Al₂O₃ (at As78, which was bonded to four In)", "note": "In r²SCAN charge +1 lies 1.03 eV lower, by its relaxation alone, once the defect has moved to a site nearby, which isn't counted here. In HSE06 charge +2 lies 0.74 eV lower, by its relaxation alone, once the defect has moved to a site nearby, which isn't counted here. In HSE06 these atoms have left their sites in the clean stack, by up to 3.1 Å: in charge +3, +2, +1 and 0, As79; in charge −1, As79 and In86; in charge −2 and −3, In86. The energies and levels of such a charge include that rearrangement. In HSE06's charge +2, +1 and 0 the stack has rebonded well beyond the defect, and an atom over 5 Å away has moved by over 1 Å. Its energy and levels include that rearrangement. In HSE06's charge +3, +2, +1, 0 and −1 one of the stack's own H atoms has left its bond (In88–H100), which makes another defect. Its energy and levels include that reaction. A cell of twice the area moves HSE06's energy of charge +3 by -0.27 eV, so the values aren't converged to better than that. In a cell of twice the area, charge +3, +2, +1 and −3 relaxed to other bonds, which is part of its change there. In a cell of twice the area, charge 0 didn't stay at the defect or gave no result, so it may be bound only by the small cell.", "HSE06": 1.05, "HISS": 1.34, "TASK": 0.89, "r²SCAN": 0.77}], "agreement": {"margin": 0.05, "HISS against HSE06": {"on_each_member's_sign": {"agree": 3, "disagree": 0}, "on_each_pair's_order": {"agree": 2, "disagree": 0, "too_close_to_tell": 1}, "mean_difference": 0.24, "mean_absolute_difference_as_percent_of_the_mean_size": 30.9, "mean_absolute_difference_in_changes_between_members_as_percent_of_their_mean_size": 19.0}, "TASK against HSE06": {"on_each_member's_sign": {"agree": 3, "disagree": 0}, "on_each_pair's_order": {"agree": 2, "disagree": 0, "too_close_to_tell": 1}, "mean_difference": -0.153, "mean_absolute_difference_as_percent_of_the_mean_size": 19.7, "mean_absolute_difference_in_changes_between_members_as_percent_of_their_mean_size": 19.0}, "r²SCAN against HSE06": {"on_each_member's_sign": {"agree": 3, "disagree": 0}, "on_each_pair's_order": {"agree": 2, "disagree": 0, "too_close_to_tell": 1}, "mean_difference": -0.257, "mean_absolute_difference_as_percent_of_the_mean_size": 33.0, "mean_absolute_difference_in_changes_between_members_as_percent_of_their_mean_size": 11.9}}}, {"quantity": "the level 0/−1, in eV over the valence edge of InAs", "methods_and_checks": ["Plane-wave PAW DFT, with waves that fade out about a cutoff of 510 eV and end at 561, the one k-point (¼, ¼, ¼) and 0.01 eV of Gaussian smearing. The meta-GGA r²SCAN and the screened hybrid HSE06 each relaxed all the atoms, at a fixed lattice. Each cell is a periodic stack of 200 to 350 atoms or so, and a charge's images are corrected for in a model of layered dielectrics. Each charge has the lowest form that a search found near that site with the charge kept at the defect. Where a level lies outside the stack's gap, one of its charges is only metastable, and may lie several eV over a form that gives its carrier to the bands. A layer's band edges are calculated apart, in the same functional on a k-mesh, and lined up by the potential at its inner atoms. They are the bulk material's, and lack a thin layer's confinement, though a monolayer's are those of the lone sheet. A crystal's have r²SCAN's shift from spin–orbit coupling, which nothing else has, and a glass's lie in the tails of its bands. Against 10 measured levels of dangling bonds at Si and SiC under SiO₂, HSE06 was 0.58 eV off on average (28% of the gap). That failed our check, as it did no better between like cases than predicting no change. On Si its +1/0 levels were on average 0.31 eV too low (28%), and its 0/−1 levels 0.13 eV too high (12%). On SiC those of a C adatom over a second-layer C, which may not be the measured centre, were 2.01 eV too high (62%). Against 46 measured levels of main-group defects in bulk crystals, placed in the middle of such stacks' channels, HSE06 gave a value for 43, and was 0.13 eV off on average (7% of the gap). That missed our marks, but beat predicting no change between like cases. Against 24 measured levels of transition metals placed likewise, HSE06 was 0.18 eV off on average (13% of the gap). That passed our check. Against 9 measured levels in insulators, which are less surely assigned, HSE06 gave a value for 7, and was 0.54 eV off on average (8% of the insulator's calculated gap), mostly too low. That missed our marks, but beat predicting no change between like cases. Against 36 measured valence offsets at insulators, HSE06 was 0.73 eV off on average (36% of their size), mostly too low. That missed our marks, but beat predicting no change between like cases. HSE06's isotropic hyperfine couplings were a median of 22% from 9 measured ones. That missed our marks, but beat predicting no change between like cases."], "members": [{"member": "8.2 Å into the InAs from interface 2, the lower cation-terminated (001) face of InAs under Al₂O₃ (at As46, which was bonded to four In)", "note": "In HSE06 these two charges are never the lowest together. In HSE06 these atoms have left their sites in the clean stack, by up to 1.6 Å: in charge −3, In49. The energies and levels of such a charge include that rearrangement. In a cell of twice the area, charge −2 didn't stay at the defect or gave no result, so it may be bound only by the small cell."}, {"member": "5.1 Å into the InAs from interface 1, the upper cation-terminated (001) face of InAs under Al₂O₃ (at As62, which was bonded to four In)", "note": "In HSE06 these two charges are never the lowest together. In HSE06's charge −3 a neighbouring In has moved into the vacant site and left its own, which makes another defect. So a level between such a charge and another joins two different defects. In charge +1 and 0 the atoms ended in different forms in HSE06 and r²SCAN, so part of their difference is one of structure.", "HSE06": 0.55, "HISS": 0.77, "TASK": 0.51}, {"member": "2.0 Å into the InAs from interface 1, the upper cation-terminated (001) face of InAs under Al₂O₃ (at As78, which was bonded to four In)", "note": "In HSE06 these two charges are never the lowest together. In r²SCAN charge +1 lies 1.03 eV lower, by its relaxation alone, once the defect has moved to a site nearby, which isn't counted here. In HSE06 charge +2 lies 0.74 eV lower, by its relaxation alone, once the defect has moved to a site nearby, which isn't counted here. In HSE06 these atoms have left their sites in the clean stack, by up to 3.1 Å: in charge +3, +2, +1 and 0, As79; in charge −1, As79 and In86; in charge −2 and −3, In86. The energies and levels of such a charge include that rearrangement. In HSE06's charge +2, +1 and 0 the stack has rebonded well beyond the defect, and an atom over 5 Å away has moved by over 1 Å. Its energy and levels include that rearrangement. In HSE06's charge +3, +2, +1, 0 and −1 one of the stack's own H atoms has left its bond (In88–H100), which makes another defect. Its energy and levels include that reaction. A cell of twice the area moves HSE06's energy of charge +3 by -0.27 eV, so the values aren't converged to better than that. In a cell of twice the area, charge +3, +2, +1 and −3 relaxed to other bonds, which is part of its change there. In a cell of twice the area, charge 0 didn't stay at the defect or gave no result, so it may be bound only by the small cell.", "HSE06": 1.02, "HISS": 1.38, "TASK": 0.75, "r²SCAN": 0.73}]}, {"quantity": "the level −1/−2, in eV over the valence edge of InAs", "methods_and_checks": ["Plane-wave PAW DFT, with waves that fade out about a cutoff of 510 eV and end at 561, the one k-point (¼, ¼, ¼) and 0.01 eV of Gaussian smearing. The meta-GGA r²SCAN and the screened hybrid HSE06 each relaxed all the atoms, at a fixed lattice. Each cell is a periodic stack of 200 to 350 atoms or so, and a charge's images are corrected for in a model of layered dielectrics. Each charge has the lowest form that a search found near that site with the charge kept at the defect. Where a level lies outside the stack's gap, one of its charges is only metastable, and may lie several eV over a form that gives its carrier to the bands. A layer's band edges are calculated apart, in the same functional on a k-mesh, and lined up by the potential at its inner atoms. They are the bulk material's, and lack a thin layer's confinement, though a monolayer's are those of the lone sheet. A crystal's have r²SCAN's shift from spin–orbit coupling, which nothing else has, and a glass's lie in the tails of its bands. Against 10 measured levels of dangling bonds at Si and SiC under SiO₂, HSE06 was 0.58 eV off on average (28% of the gap). That failed our check, as it did no better between like cases than predicting no change. On Si its +1/0 levels were on average 0.31 eV too low (28%), and its 0/−1 levels 0.13 eV too high (12%). On SiC those of a C adatom over a second-layer C, which may not be the measured centre, were 2.01 eV too high (62%). Against 46 measured levels of main-group defects in bulk crystals, placed in the middle of such stacks' channels, HSE06 gave a value for 43, and was 0.13 eV off on average (7% of the gap). That missed our marks, but beat predicting no change between like cases. Against 24 measured levels of transition metals placed likewise, HSE06 was 0.18 eV off on average (13% of the gap). That passed our check. Against 9 measured levels in insulators, which are less surely assigned, HSE06 gave a value for 7, and was 0.54 eV off on average (8% of the insulator's calculated gap), mostly too low. That missed our marks, but beat predicting no change between like cases. Against 36 measured valence offsets at insulators, HSE06 was 0.73 eV off on average (36% of their size), mostly too low. That missed our marks, but beat predicting no change between like cases. HSE06's isotropic hyperfine couplings were a median of 22% from 9 measured ones. That missed our marks, but beat predicting no change between like cases."], "members": [{"member": "8.2 Å into the InAs from interface 2, the lower cation-terminated (001) face of InAs under Al₂O₃ (at As46, which was bonded to four In)", "note": "In HSE06 these atoms have left their sites in the clean stack, by up to 1.6 Å: in charge −3, In49. The energies and levels of such a charge include that rearrangement. In a cell of twice the area, charge −2 didn't stay at the defect or gave no result, so it may be bound only by the small cell.", "HSE06": 1.18, "HISS": 1.4, "TASK": 1.38, "r²SCAN": 1.01}, {"member": "5.1 Å into the InAs from interface 1, the upper cation-terminated (001) face of InAs under Al₂O₃ (at As62, which was bonded to four In)", "note": "In HSE06 these two charges are never the lowest together. In HSE06's charge −3 a neighbouring In has moved into the vacant site and left its own, which makes another defect. So a level between such a charge and another joins two different defects. In charge +1 and 0 the atoms ended in different forms in HSE06 and r²SCAN, so part of their difference is one of structure.", "HSE06": 1.11, "HISS": 1.36, "TASK": 1.17, "r²SCAN": 0.86}, {"member": "2.0 Å into the InAs from interface 1, the upper cation-terminated (001) face of InAs under Al₂O₃ (at As78, which was bonded to four In)", "note": "In HSE06 these two charges are never the lowest together. In r²SCAN charge +1 lies 1.03 eV lower, by its relaxation alone, once the defect has moved to a site nearby, which isn't counted here. In HSE06 charge +2 lies 0.74 eV lower, by its relaxation alone, once the defect has moved to a site nearby, which isn't counted here. In HSE06 these atoms have left their sites in the clean stack, by up to 3.1 Å: in charge +3, +2, +1 and 0, As79; in charge −1, As79 and In86; in charge −2 and −3, In86. The energies and levels of such a charge include that rearrangement. In HSE06's charge +2, +1 and 0 the stack has rebonded well beyond the defect, and an atom over 5 Å away has moved by over 1 Å. Its energy and levels include that rearrangement. In HSE06's charge +3, +2, +1, 0 and −1 one of the stack's own H atoms has left its bond (In88–H100), which makes another defect. Its energy and levels include that reaction. A cell of twice the area moves HSE06's energy of charge +3 by -0.27 eV, so the values aren't converged to better than that. In a cell of twice the area, charge +3, +2, +1 and −3 relaxed to other bonds, which is part of its change there. In a cell of twice the area, charge 0 didn't stay at the defect or gave no result, so it may be bound only by the small cell.", "r²SCAN": 1.57}]}, {"quantity": "the level −2/−3, in eV over the valence edge of InAs", "methods_and_checks": ["Plane-wave PAW DFT, with waves that fade out about a cutoff of 510 eV and end at 561, the one k-point (¼, ¼, ¼) and 0.01 eV of Gaussian smearing. The meta-GGA r²SCAN and the screened hybrid HSE06 each relaxed all the atoms, at a fixed lattice. Each cell is a periodic stack of 200 to 350 atoms or so, and a charge's images are corrected for in a model of layered dielectrics. Each charge has the lowest form that a search found near that site with the charge kept at the defect. Where a level lies outside the stack's gap, one of its charges is only metastable, and may lie several eV over a form that gives its carrier to the bands. A layer's band edges are calculated apart, in the same functional on a k-mesh, and lined up by the potential at its inner atoms. They are the bulk material's, and lack a thin layer's confinement, though a monolayer's are those of the lone sheet. A crystal's have r²SCAN's shift from spin–orbit coupling, which nothing else has, and a glass's lie in the tails of its bands. Against 10 measured levels of dangling bonds at Si and SiC under SiO₂, HSE06 was 0.58 eV off on average (28% of the gap). That failed our check, as it did no better between like cases than predicting no change. On Si its +1/0 levels were on average 0.31 eV too low (28%), and its 0/−1 levels 0.13 eV too high (12%). On SiC those of a C adatom over a second-layer C, which may not be the measured centre, were 2.01 eV too high (62%). Against 46 measured levels of main-group defects in bulk crystals, placed in the middle of such stacks' channels, HSE06 gave a value for 43, and was 0.13 eV off on average (7% of the gap). That missed our marks, but beat predicting no change between like cases. Against 24 measured levels of transition metals placed likewise, HSE06 was 0.18 eV off on average (13% of the gap). That passed our check. Against 9 measured levels in insulators, which are less surely assigned, HSE06 gave a value for 7, and was 0.54 eV off on average (8% of the insulator's calculated gap), mostly too low. That missed our marks, but beat predicting no change between like cases. Against 36 measured valence offsets at insulators, HSE06 was 0.73 eV off on average (36% of their size), mostly too low. That missed our marks, but beat predicting no change between like cases. HSE06's isotropic hyperfine couplings were a median of 22% from 9 measured ones. That missed our marks, but beat predicting no change between like cases."], "members": [{"member": "8.2 Å into the InAs from interface 2, the lower cation-terminated (001) face of InAs under Al₂O₃ (at As46, which was bonded to four In)", "note": "In HSE06 these atoms have left their sites in the clean stack, by up to 1.6 Å: in charge −3, In49. The energies and levels of such a charge include that rearrangement. In a cell of twice the area, charge −2 didn't stay at the defect or gave no result, so it may be bound only by the small cell.", "HSE06": 1.27, "HISS": 1.43, "TASK": 1.25, "r²SCAN": 0.91}, {"member": "5.1 Å into the InAs from interface 1, the upper cation-terminated (001) face of InAs under Al₂O₃ (at As62, which was bonded to four In)", "note": "In HSE06 these two charges are never the lowest together. In HSE06's charge −3 a neighbouring In has moved into the vacant site and left its own, which makes another defect. So a level between such a charge and another joins two different defects. In charge +1 and 0 the atoms ended in different forms in HSE06 and r²SCAN, so part of their difference is one of structure.", "HISS": 1.14, "TASK": 0.86, "r²SCAN": 0.84}, {"member": "2.0 Å into the InAs from interface 1, the upper cation-terminated (001) face of InAs under Al₂O₃ (at As78, which was bonded to four In)", "note": "In HSE06 these two charges are never the lowest together. In r²SCAN charge +1 lies 1.03 eV lower, by its relaxation alone, once the defect has moved to a site nearby, which isn't counted here. In HSE06 charge +2 lies 0.74 eV lower, by its relaxation alone, once the defect has moved to a site nearby, which isn't counted here. In HSE06 these atoms have left their sites in the clean stack, by up to 3.1 Å: in charge +3, +2, +1 and 0, As79; in charge −1, As79 and In86; in charge −2 and −3, In86. The energies and levels of such a charge include that rearrangement. In HSE06's charge +2, +1 and 0 the stack has rebonded well beyond the defect, and an atom over 5 Å away has moved by over 1 Å. Its energy and levels include that rearrangement. In HSE06's charge +3, +2, +1, 0 and −1 one of the stack's own H atoms has left its bond (In88–H100), which makes another defect. Its energy and levels include that reaction. A cell of twice the area moves HSE06's energy of charge +3 by -0.27 eV, so the values aren't converged to better than that. In a cell of twice the area, charge +3, +2, +1 and −3 relaxed to other bonds, which is part of its change there. In a cell of twice the area, charge 0 didn't stay at the defect or gave no result, so it may be bound only by the small cell.", "HSE06": 1.13, "TASK": 1.14}]}, {"quantity": "the formation energy of charge +3, in eV, with atoms exchanged with their elements and the Fermi level at the valence edge of InAs", "methods_and_checks": ["Plane-wave PAW DFT, with waves that fade out about a cutoff of 510 eV and end at 561, the one k-point (¼, ¼, ¼) and 0.01 eV of Gaussian smearing. The meta-GGA r²SCAN and the screened hybrid HSE06 each relaxed all the atoms, at a fixed lattice. Each cell is a periodic stack of 200 to 350 atoms or so, and a charge's images are corrected for in a model of layered dielectrics. Each charge has the lowest form that a search found near that site with the charge kept at the defect. Where a level lies outside the stack's gap, one of its charges is only metastable, and may lie several eV over a form that gives its carrier to the bands. A layer's band edges are calculated apart, in the same functional on a k-mesh, and lined up by the potential at its inner atoms. They are the bulk material's, and lack a thin layer's confinement, though a monolayer's are those of the lone sheet. A crystal's have r²SCAN's shift from spin–orbit coupling, which nothing else has, and a glass's lie in the tails of its bands. Against 10 measured levels of dangling bonds at Si and SiC under SiO₂, HSE06 was 0.58 eV off on average (28% of the gap). That failed our check, as it did no better between like cases than predicting no change. On Si its +1/0 levels were on average 0.31 eV too low (28%), and its 0/−1 levels 0.13 eV too high (12%). On SiC those of a C adatom over a second-layer C, which may not be the measured centre, were 2.01 eV too high (62%). Against 46 measured levels of main-group defects in bulk crystals, placed in the middle of such stacks' channels, HSE06 gave a value for 43, and was 0.13 eV off on average (7% of the gap). That missed our marks, but beat predicting no change between like cases. Against 24 measured levels of transition metals placed likewise, HSE06 was 0.18 eV off on average (13% of the gap). That passed our check. Against 9 measured levels in insulators, which are less surely assigned, HSE06 gave a value for 7, and was 0.54 eV off on average (8% of the insulator's calculated gap), mostly too low. That missed our marks, but beat predicting no change between like cases. Against 36 measured valence offsets at insulators, HSE06 was 0.73 eV off on average (36% of their size), mostly too low. That missed our marks, but beat predicting no change between like cases. HSE06's isotropic hyperfine couplings were a median of 22% from 9 measured ones. That missed our marks, but beat predicting no change between like cases."], "members": [{"member": "8.2 Å into the InAs from interface 2, the lower cation-terminated (001) face of InAs under Al₂O₃ (at As46, which was bonded to four In)", "note": "In HSE06 these atoms have left their sites in the clean stack, by up to 1.6 Å: in charge −3, In49. The energies and levels of such a charge include that rearrangement. In a cell of twice the area, charge −2 didn't stay at the defect or gave no result, so it may be bound only by the small cell.", "HSE06": 2.17, "HISS": 2.12, "r²SCAN": 2.81}, {"member": "2.0 Å into the InAs from interface 1, the upper cation-terminated (001) face of InAs under Al₂O₃ (at As78, which was bonded to four In)", "note": "In r²SCAN charge +1 lies 1.03 eV lower, by its relaxation alone, once the defect has moved to a site nearby, which isn't counted here. In HSE06 charge +2 lies 0.74 eV lower, by its relaxation alone, once the defect has moved to a site nearby, which isn't counted here. In HSE06 these atoms have left their sites in the clean stack, by up to 3.1 Å: in charge +3, +2, +1 and 0, As79; in charge −1, As79 and In86; in charge −2 and −3, In86. The energies and levels of such a charge include that rearrangement. In HSE06's charge +2, +1 and 0 the stack has rebonded well beyond the defect, and an atom over 5 Å away has moved by over 1 Å. Its energy and levels include that rearrangement. In HSE06's charge +3, +2, +1, 0 and −1 one of the stack's own H atoms has left its bond (In88–H100), which makes another defect. Its energy and levels include that reaction. A cell of twice the area moves HSE06's energy of charge +3 by -0.27 eV, so the values aren't converged to better than that. In a cell of twice the area, charge +3, +2, +1 and −3 relaxed to other bonds, which is part of its change there. In a cell of twice the area, charge 0 didn't stay at the defect or gave no result, so it may be bound only by the small cell.", "HISS": 0.55}]}, {"quantity": "the formation energy of charge +2, in eV, with atoms exchanged with their elements and the Fermi level at the valence edge of InAs", "methods_and_checks": ["Plane-wave PAW DFT, with waves that fade out about a cutoff of 510 eV and end at 561, the one k-point (¼, ¼, ¼) and 0.01 eV of Gaussian smearing. The meta-GGA r²SCAN and the screened hybrid HSE06 each relaxed all the atoms, at a fixed lattice. Each cell is a periodic stack of 200 to 350 atoms or so, and a charge's images are corrected for in a model of layered dielectrics. Each charge has the lowest form that a search found near that site with the charge kept at the defect. Where a level lies outside the stack's gap, one of its charges is only metastable, and may lie several eV over a form that gives its carrier to the bands. A layer's band edges are calculated apart, in the same functional on a k-mesh, and lined up by the potential at its inner atoms. They are the bulk material's, and lack a thin layer's confinement, though a monolayer's are those of the lone sheet. A crystal's have r²SCAN's shift from spin–orbit coupling, which nothing else has, and a glass's lie in the tails of its bands. Against 10 measured levels of dangling bonds at Si and SiC under SiO₂, HSE06 was 0.58 eV off on average (28% of the gap). That failed our check, as it did no better between like cases than predicting no change. On Si its +1/0 levels were on average 0.31 eV too low (28%), and its 0/−1 levels 0.13 eV too high (12%). On SiC those of a C adatom over a second-layer C, which may not be the measured centre, were 2.01 eV too high (62%). Against 46 measured levels of main-group defects in bulk crystals, placed in the middle of such stacks' channels, HSE06 gave a value for 43, and was 0.13 eV off on average (7% of the gap). That missed our marks, but beat predicting no change between like cases. Against 24 measured levels of transition metals placed likewise, HSE06 was 0.18 eV off on average (13% of the gap). That passed our check. Against 9 measured levels in insulators, which are less surely assigned, HSE06 gave a value for 7, and was 0.54 eV off on average (8% of the insulator's calculated gap), mostly too low. That missed our marks, but beat predicting no change between like cases. Against 36 measured valence offsets at insulators, HSE06 was 0.73 eV off on average (36% of their size), mostly too low. That missed our marks, but beat predicting no change between like cases. HSE06's isotropic hyperfine couplings were a median of 22% from 9 measured ones. That missed our marks, but beat predicting no change between like cases."], "members": [{"member": "8.2 Å into the InAs from interface 2, the lower cation-terminated (001) face of InAs under Al₂O₃ (at As46, which was bonded to four In)", "note": "In HSE06 these atoms have left their sites in the clean stack, by up to 1.6 Å: in charge −3, In49. The energies and levels of such a charge include that rearrangement. In a cell of twice the area, charge −2 didn't stay at the defect or gave no result, so it may be bound only by the small cell.", "HSE06": 2.46, "HISS": 2.54, "r²SCAN": 2.85}, {"member": "2.0 Å into the InAs from interface 1, the upper cation-terminated (001) face of InAs under Al₂O₃ (at As78, which was bonded to four In)", "note": "In r²SCAN charge +1 lies 1.03 eV lower, by its relaxation alone, once the defect has moved to a site nearby, which isn't counted here. In HSE06 charge +2 lies 0.74 eV lower, by its relaxation alone, once the defect has moved to a site nearby, which isn't counted here. In HSE06 these atoms have left their sites in the clean stack, by up to 3.1 Å: in charge +3, +2, +1 and 0, As79; in charge −1, As79 and In86; in charge −2 and −3, In86. The energies and levels of such a charge include that rearrangement. In HSE06's charge +2, +1 and 0 the stack has rebonded well beyond the defect, and an atom over 5 Å away has moved by over 1 Å. Its energy and levels include that rearrangement. In HSE06's charge +3, +2, +1, 0 and −1 one of the stack's own H atoms has left its bond (In88–H100), which makes another defect. Its energy and levels include that reaction. A cell of twice the area moves HSE06's energy of charge +3 by -0.27 eV, so the values aren't converged to better than that. In a cell of twice the area, charge +3, +2, +1 and −3 relaxed to other bonds, which is part of its change there. In a cell of twice the area, charge 0 didn't stay at the defect or gave no result, so it may be bound only by the small cell.", "HISS": 0.96}]}, {"quantity": "the formation energy of charge +1, in eV, with atoms exchanged with their elements and the Fermi level at the valence edge of InAs", "methods_and_checks": ["Plane-wave PAW DFT, with waves that fade out about a cutoff of 510 eV and end at 561, the one k-point (¼, ¼, ¼) and 0.01 eV of Gaussian smearing. The meta-GGA r²SCAN and the screened hybrid HSE06 each relaxed all the atoms, at a fixed lattice. Each cell is a periodic stack of 200 to 350 atoms or so, and a charge's images are corrected for in a model of layered dielectrics. Each charge has the lowest form that a search found near that site with the charge kept at the defect. Where a level lies outside the stack's gap, one of its charges is only metastable, and may lie several eV over a form that gives its carrier to the bands. A layer's band edges are calculated apart, in the same functional on a k-mesh, and lined up by the potential at its inner atoms. They are the bulk material's, and lack a thin layer's confinement, though a monolayer's are those of the lone sheet. A crystal's have r²SCAN's shift from spin–orbit coupling, which nothing else has, and a glass's lie in the tails of its bands. Against 10 measured levels of dangling bonds at Si and SiC under SiO₂, HSE06 was 0.58 eV off on average (28% of the gap). That failed our check, as it did no better between like cases than predicting no change. On Si its +1/0 levels were on average 0.31 eV too low (28%), and its 0/−1 levels 0.13 eV too high (12%). On SiC those of a C adatom over a second-layer C, which may not be the measured centre, were 2.01 eV too high (62%). Against 46 measured levels of main-group defects in bulk crystals, placed in the middle of such stacks' channels, HSE06 gave a value for 43, and was 0.13 eV off on average (7% of the gap). That missed our marks, but beat predicting no change between like cases. Against 24 measured levels of transition metals placed likewise, HSE06 was 0.18 eV off on average (13% of the gap). That passed our check. Against 9 measured levels in insulators, which are less surely assigned, HSE06 gave a value for 7, and was 0.54 eV off on average (8% of the insulator's calculated gap), mostly too low. That missed our marks, but beat predicting no change between like cases. Against 36 measured valence offsets at insulators, HSE06 was 0.73 eV off on average (36% of their size), mostly too low. That missed our marks, but beat predicting no change between like cases. HSE06's isotropic hyperfine couplings were a median of 22% from 9 measured ones. That missed our marks, but beat predicting no change between like cases."], "members": [{"member": "8.2 Å into the InAs from interface 2, the lower cation-terminated (001) face of InAs under Al₂O₃ (at As46, which was bonded to four In)", "note": "In HSE06 these atoms have left their sites in the clean stack, by up to 1.6 Å: in charge −3, In49. The energies and levels of such a charge include that rearrangement. In a cell of twice the area, charge −2 didn't stay at the defect or gave no result, so it may be bound only by the small cell.", "HSE06": 2.15, "HISS": 2.45, "r²SCAN": 2.35}, {"member": "5.1 Å into the InAs from interface 1, the upper cation-terminated (001) face of InAs under Al₂O₃ (at As62, which was bonded to four In)", "note": "In HSE06's charge −3 a neighbouring In has moved into the vacant site and left its own, which makes another defect. So a level between such a charge and another joins two different defects. In charge +1 and 0 the atoms ended in different forms in HSE06 and r²SCAN, so part of their difference is one of structure.", "HSE06": 2.24, "HISS": 2.54, "r²SCAN": 2.46}, {"member": "2.0 Å into the InAs from interface 1, the upper cation-terminated (001) face of InAs under Al₂O₃ (at As78, which was bonded to four In)", "note": "In r²SCAN charge +1 lies 1.03 eV lower, by its relaxation alone, once the defect has moved to a site nearby, which isn't counted here. In HSE06 charge +2 lies 0.74 eV lower, by its relaxation alone, once the defect has moved to a site nearby, which isn't counted here. In HSE06 these atoms have left their sites in the clean stack, by up to 3.1 Å: in charge +3, +2, +1 and 0, As79; in charge −1, As79 and In86; in charge −2 and −3, In86. The energies and levels of such a charge include that rearrangement. In HSE06's charge +2, +1 and 0 the stack has rebonded well beyond the defect, and an atom over 5 Å away has moved by over 1 Å. Its energy and levels include that rearrangement. In HSE06's charge +3, +2, +1, 0 and −1 one of the stack's own H atoms has left its bond (In88–H100), which makes another defect. Its energy and levels include that reaction. A cell of twice the area moves HSE06's energy of charge +3 by -0.27 eV, so the values aren't converged to better than that. In a cell of twice the area, charge +3, +2, +1 and −3 relaxed to other bonds, which is part of its change there. In a cell of twice the area, charge 0 didn't stay at the defect or gave no result, so it may be bound only by the small cell.", "HSE06": 0.79, "HISS": 1.05}]}, {"quantity": "the formation energy of charge 0, in eV, with atoms exchanged with their elements", "methods_and_checks": ["Plane-wave PAW DFT, with waves that fade out about a cutoff of 510 eV and end at 561, the one k-point (¼, ¼, ¼) and 0.01 eV of Gaussian smearing. The meta-GGA r²SCAN and the screened hybrid HSE06 each relaxed all the atoms, at a fixed lattice. Each cell is a periodic stack of 200 to 350 atoms or so, and a charge's images are corrected for in a model of layered dielectrics. Each charge has the lowest form that a search found near that site with the charge kept at the defect. Where a level lies outside the stack's gap, one of its charges is only metastable, and may lie several eV over a form that gives its carrier to the bands. A layer's band edges are calculated apart, in the same functional on a k-mesh, and lined up by the potential at its inner atoms. They are the bulk material's, and lack a thin layer's confinement, though a monolayer's are those of the lone sheet. A crystal's have r²SCAN's shift from spin–orbit coupling, which nothing else has, and a glass's lie in the tails of its bands. Against 10 measured levels of dangling bonds at Si and SiC under SiO₂, HSE06 was 0.58 eV off on average (28% of the gap). That failed our check, as it did no better between like cases than predicting no change. On Si its +1/0 levels were on average 0.31 eV too low (28%), and its 0/−1 levels 0.13 eV too high (12%). On SiC those of a C adatom over a second-layer C, which may not be the measured centre, were 2.01 eV too high (62%). Against 46 measured levels of main-group defects in bulk crystals, placed in the middle of such stacks' channels, HSE06 gave a value for 43, and was 0.13 eV off on average (7% of the gap). That missed our marks, but beat predicting no change between like cases. Against 24 measured levels of transition metals placed likewise, HSE06 was 0.18 eV off on average (13% of the gap). That passed our check. Against 9 measured levels in insulators, which are less surely assigned, HSE06 gave a value for 7, and was 0.54 eV off on average (8% of the insulator's calculated gap), mostly too low. That missed our marks, but beat predicting no change between like cases. Against 36 measured valence offsets at insulators, HSE06 was 0.73 eV off on average (36% of their size), mostly too low. That missed our marks, but beat predicting no change between like cases. HSE06's isotropic hyperfine couplings were a median of 22% from 9 measured ones. That missed our marks, but beat predicting no change between like cases."], "members": [{"member": "8.2 Å into the InAs from interface 2, the lower cation-terminated (001) face of InAs under Al₂O₃ (at As46, which was bonded to four In)", "note": "In HSE06 these atoms have left their sites in the clean stack, by up to 1.6 Å: in charge −3, In49. The energies and levels of such a charge include that rearrangement. In a cell of twice the area, charge −2 didn't stay at the defect or gave no result, so it may be bound only by the small cell.", "HSE06": 2.89, "HISS": 3.39, "r²SCAN": 2.83}, {"member": "5.1 Å into the InAs from interface 1, the upper cation-terminated (001) face of InAs under Al₂O₃ (at As62, which was bonded to four In)", "note": "In HSE06's charge −3 a neighbouring In has moved into the vacant site and left its own, which makes another defect. So a level between such a charge and another joins two different defects. In charge +1 and 0 the atoms ended in different forms in HSE06 and r²SCAN, so part of their difference is one of structure.", "HSE06": 2.99, "HISS": 3.49, "r²SCAN": 2.96}, {"member": "2.0 Å into the InAs from interface 1, the upper cation-terminated (001) face of InAs under Al₂O₃ (at As78, which was bonded to four In)", "note": "In r²SCAN charge +1 lies 1.03 eV lower, by its relaxation alone, once the defect has moved to a site nearby, which isn't counted here. In HSE06 charge +2 lies 0.74 eV lower, by its relaxation alone, once the defect has moved to a site nearby, which isn't counted here. In HSE06 these atoms have left their sites in the clean stack, by up to 3.1 Å: in charge +3, +2, +1 and 0, As79; in charge −1, As79 and In86; in charge −2 and −3, In86. The energies and levels of such a charge include that rearrangement. In HSE06's charge +2, +1 and 0 the stack has rebonded well beyond the defect, and an atom over 5 Å away has moved by over 1 Å. Its energy and levels include that rearrangement. In HSE06's charge +3, +2, +1, 0 and −1 one of the stack's own H atoms has left its bond (In88–H100), which makes another defect. Its energy and levels include that reaction. A cell of twice the area moves HSE06's energy of charge +3 by -0.27 eV, so the values aren't converged to better than that. In a cell of twice the area, charge +3, +2, +1 and −3 relaxed to other bonds, which is part of its change there. In a cell of twice the area, charge 0 didn't stay at the defect or gave no result, so it may be bound only by the small cell.", "HSE06": 1.87, "HISS": 2.35, "r²SCAN": 1.88}], "agreement": {"margin": 0.05, "all methods": {"on_each_member's_sign": {"agree": 3, "disagree": 0}, "on_each_pair's_order": {"agree": 3, "disagree": 0}}, "HISS against HSE06": {"on_each_member's_sign": {"agree": 3, "disagree": 0}, "on_each_pair's_order": {"agree": 3, "disagree": 0}, "mean_difference": 0.493, "mean_absolute_difference_as_percent_of_the_mean_size": 19.1, "mean_absolute_difference_in_changes_between_members_as_percent_of_their_mean_size": 1.8}, "r²SCAN against HSE06": {"on_each_member's_sign": {"agree": 3, "disagree": 0}, "on_each_pair's_order": {"agree": 3, "disagree": 0}, "mean_difference": -0.0267, "mean_absolute_difference_as_percent_of_the_mean_size": 1.3, "mean_absolute_difference_in_changes_between_members_as_percent_of_their_mean_size": 6.2}}}, {"quantity": "the formation energy of charge −1, in eV, with atoms exchanged with their elements and the Fermi level at the valence edge of InAs", "methods_and_checks": ["Plane-wave PAW DFT, with waves that fade out about a cutoff of 510 eV and end at 561, the one k-point (¼, ¼, ¼) and 0.01 eV of Gaussian smearing. The meta-GGA r²SCAN and the screened hybrid HSE06 each relaxed all the atoms, at a fixed lattice. Each cell is a periodic stack of 200 to 350 atoms or so, and a charge's images are corrected for in a model of layered dielectrics. Each charge has the lowest form that a search found near that site with the charge kept at the defect. Where a level lies outside the stack's gap, one of its charges is only metastable, and may lie several eV over a form that gives its carrier to the bands. A layer's band edges are calculated apart, in the same functional on a k-mesh, and lined up by the potential at its inner atoms. They are the bulk material's, and lack a thin layer's confinement, though a monolayer's are those of the lone sheet. A crystal's have r²SCAN's shift from spin–orbit coupling, which nothing else has, and a glass's lie in the tails of its bands. Against 10 measured levels of dangling bonds at Si and SiC under SiO₂, HSE06 was 0.58 eV off on average (28% of the gap). That failed our check, as it did no better between like cases than predicting no change. On Si its +1/0 levels were on average 0.31 eV too low (28%), and its 0/−1 levels 0.13 eV too high (12%). On SiC those of a C adatom over a second-layer C, which may not be the measured centre, were 2.01 eV too high (62%). Against 46 measured levels of main-group defects in bulk crystals, placed in the middle of such stacks' channels, HSE06 gave a value for 43, and was 0.13 eV off on average (7% of the gap). That missed our marks, but beat predicting no change between like cases. Against 24 measured levels of transition metals placed likewise, HSE06 was 0.18 eV off on average (13% of the gap). That passed our check. Against 9 measured levels in insulators, which are less surely assigned, HSE06 gave a value for 7, and was 0.54 eV off on average (8% of the insulator's calculated gap), mostly too low. That missed our marks, but beat predicting no change between like cases. Against 36 measured valence offsets at insulators, HSE06 was 0.73 eV off on average (36% of their size), mostly too low. That missed our marks, but beat predicting no change between like cases. HSE06's isotropic hyperfine couplings were a median of 22% from 9 measured ones. That missed our marks, but beat predicting no change between like cases."], "members": [{"member": "8.2 Å into the InAs from interface 2, the lower cation-terminated (001) face of InAs under Al₂O₃ (at As46, which was bonded to four In)", "note": "In HSE06 these atoms have left their sites in the clean stack, by up to 1.6 Å: in charge −3, In49. The energies and levels of such a charge include that rearrangement. In a cell of twice the area, charge −2 didn't stay at the defect or gave no result, so it may be bound only by the small cell.", "HSE06": 3.42, "HISS": 4.15, "r²SCAN": 3.14}, {"member": "5.1 Å into the InAs from interface 1, the upper cation-terminated (001) face of InAs under Al₂O₃ (at As62, which was bonded to four In)", "note": "In HSE06's charge −3 a neighbouring In has moved into the vacant site and left its own, which makes another defect. So a level between such a charge and another joins two different defects. In charge +1 and 0 the atoms ended in different forms in HSE06 and r²SCAN, so part of their difference is one of structure.", "HSE06": 3.54, "HISS": 4.26, "r²SCAN": 3.25}, {"member": "2.0 Å into the InAs from interface 1, the upper cation-terminated (001) face of InAs under Al₂O₃ (at As78, which was bonded to four In)", "note": "In r²SCAN charge +1 lies 1.03 eV lower, by its relaxation alone, once the defect has moved to a site nearby, which isn't counted here. In HSE06 charge +2 lies 0.74 eV lower, by its relaxation alone, once the defect has moved to a site nearby, which isn't counted here. In HSE06 these atoms have left their sites in the clean stack, by up to 3.1 Å: in charge +3, +2, +1 and 0, As79; in charge −1, As79 and In86; in charge −2 and −3, In86. The energies and levels of such a charge include that rearrangement. In HSE06's charge +2, +1 and 0 the stack has rebonded well beyond the defect, and an atom over 5 Å away has moved by over 1 Å. Its energy and levels include that rearrangement. In HSE06's charge +3, +2, +1, 0 and −1 one of the stack's own H atoms has left its bond (In88–H100), which makes another defect. Its energy and levels include that reaction. A cell of twice the area moves HSE06's energy of charge +3 by -0.27 eV, so the values aren't converged to better than that. In a cell of twice the area, charge +3, +2, +1 and −3 relaxed to other bonds, which is part of its change there. In a cell of twice the area, charge 0 didn't stay at the defect or gave no result, so it may be bound only by the small cell.", "HSE06": 2.89, "HISS": 3.72, "r²SCAN": 2.61}], "agreement": {"margin": 0.05, "all methods": {"on_each_member's_sign": {"agree": 3, "disagree": 0}, "on_each_pair's_order": {"agree": 3, "disagree": 0}}, "HISS against HSE06": {"on_each_member's_sign": {"agree": 3, "disagree": 0}, "on_each_pair's_order": {"agree": 3, "disagree": 0}, "mean_absolute_difference_as_percent_of_the_mean_size": 23.1, "mean_absolute_difference_in_changes_between_members_as_percent_of_their_mean_size": 16.9}, "r²SCAN against HSE06": {"on_each_member's_sign": {"agree": 3, "disagree": 0}, "on_each_pair's_order": {"agree": 3, "disagree": 0}, "mean_difference": -0.283, "mean_absolute_difference_as_percent_of_the_mean_size": 8.6, "mean_absolute_difference_in_changes_between_members_as_percent_of_their_mean_size": 1.5}}}, {"quantity": "the formation energy of charge −2, in eV, with atoms exchanged with their elements and the Fermi level at the valence edge of InAs", "methods_and_checks": ["Plane-wave PAW DFT, with waves that fade out about a cutoff of 510 eV and end at 561, the one k-point (¼, ¼, ¼) and 0.01 eV of Gaussian smearing. The meta-GGA r²SCAN and the screened hybrid HSE06 each relaxed all the atoms, at a fixed lattice. Each cell is a periodic stack of 200 to 350 atoms or so, and a charge's images are corrected for in a model of layered dielectrics. Each charge has the lowest form that a search found near that site with the charge kept at the defect. Where a level lies outside the stack's gap, one of its charges is only metastable, and may lie several eV over a form that gives its carrier to the bands. A layer's band edges are calculated apart, in the same functional on a k-mesh, and lined up by the potential at its inner atoms. They are the bulk material's, and lack a thin layer's confinement, though a monolayer's are those of the lone sheet. A crystal's have r²SCAN's shift from spin–orbit coupling, which nothing else has, and a glass's lie in the tails of its bands. Against 10 measured levels of dangling bonds at Si and SiC under SiO₂, HSE06 was 0.58 eV off on average (28% of the gap). That failed our check, as it did no better between like cases than predicting no change. On Si its +1/0 levels were on average 0.31 eV too low (28%), and its 0/−1 levels 0.13 eV too high (12%). On SiC those of a C adatom over a second-layer C, which may not be the measured centre, were 2.01 eV too high (62%). Against 46 measured levels of main-group defects in bulk crystals, placed in the middle of such stacks' channels, HSE06 gave a value for 43, and was 0.13 eV off on average (7% of the gap). That missed our marks, but beat predicting no change between like cases. Against 24 measured levels of transition metals placed likewise, HSE06 was 0.18 eV off on average (13% of the gap). That passed our check. Against 9 measured levels in insulators, which are less surely assigned, HSE06 gave a value for 7, and was 0.54 eV off on average (8% of the insulator's calculated gap), mostly too low. That missed our marks, but beat predicting no change between like cases. Against 36 measured valence offsets at insulators, HSE06 was 0.73 eV off on average (36% of their size), mostly too low. That missed our marks, but beat predicting no change between like cases. HSE06's isotropic hyperfine couplings were a median of 22% from 9 measured ones. That missed our marks, but beat predicting no change between like cases."], "members": [{"member": "8.2 Å into the InAs from interface 2, the lower cation-terminated (001) face of InAs under Al₂O₃ (at As46, which was bonded to four In)", "note": "In HSE06 these atoms have left their sites in the clean stack, by up to 1.6 Å: in charge −3, In49. The energies and levels of such a charge include that rearrangement. In a cell of twice the area, charge −2 didn't stay at the defect or gave no result, so it may be bound only by the small cell.", "HSE06": 4.6, "HISS": 5.55, "r²SCAN": 4.16}, {"member": "5.1 Å into the InAs from interface 1, the upper cation-terminated (001) face of InAs under Al₂O₃ (at As62, which was bonded to four In)", "note": "In HSE06's charge −3 a neighbouring In has moved into the vacant site and left its own, which makes another defect. So a level between such a charge and another joins two different defects. In charge +1 and 0 the atoms ended in different forms in HSE06 and r²SCAN, so part of their difference is one of structure.", "HSE06": 4.65, "HISS": 5.63, "r²SCAN": 4.11}, {"member": "2.0 Å into the InAs from interface 1, the upper cation-terminated (001) face of InAs under Al₂O₃ (at As78, which was bonded to four In)", "note": "In r²SCAN charge +1 lies 1.03 eV lower, by its relaxation alone, once the defect has moved to a site nearby, which isn't counted here. In HSE06 charge +2 lies 0.74 eV lower, by its relaxation alone, once the defect has moved to a site nearby, which isn't counted here. In HSE06 these atoms have left their sites in the clean stack, by up to 3.1 Å: in charge +3, +2, +1 and 0, As79; in charge −1, As79 and In86; in charge −2 and −3, In86. The energies and levels of such a charge include that rearrangement. In HSE06's charge +2, +1 and 0 the stack has rebonded well beyond the defect, and an atom over 5 Å away has moved by over 1 Å. Its energy and levels include that rearrangement. In HSE06's charge +3, +2, +1, 0 and −1 one of the stack's own H atoms has left its bond (In88–H100), which makes another defect. Its energy and levels include that reaction. A cell of twice the area moves HSE06's energy of charge +3 by -0.27 eV, so the values aren't converged to better than that. In a cell of twice the area, charge +3, +2, +1 and −3 relaxed to other bonds, which is part of its change there. In a cell of twice the area, charge 0 didn't stay at the defect or gave no result, so it may be bound only by the small cell.", "HSE06": 4.75, "HISS": 5.66, "r²SCAN": 4.18}], "agreement": {"margin": 0.05, "all methods": {"on_each_member's_sign": {"agree": 3, "disagree": 0}, "on_each_pair's_order": {"agree": 0, "disagree": 0, "too_close_to_tell": 3}}, "HISS against HSE06": {"on_each_member's_sign": {"agree": 3, "disagree": 0}, "on_each_pair's_order": {"agree": 1, "disagree": 0, "too_close_to_tell": 2}, "mean_difference": 0.947, "mean_absolute_difference_as_percent_of_the_mean_size": 20.3, "mean_absolute_difference_in_changes_between_members_as_percent_of_their_mean_size": 46.7}, "r²SCAN against HSE06": {"on_each_member's_sign": {"agree": 3, "disagree": 0}, "on_each_pair's_order": {"agree": 1, "disagree": 0, "too_close_to_tell": 2}, "mean_difference": -0.517, "mean_absolute_difference_as_percent_of_the_mean_size": 11.1, "mean_absolute_difference_in_changes_between_members_as_percent_of_their_mean_size": 86.7}}}, {"quantity": "the formation energy of charge −3, in eV, with atoms exchanged with their elements and the Fermi level at the valence edge of InAs", "methods_and_checks": ["Plane-wave PAW DFT, with waves that fade out about a cutoff of 510 eV and end at 561, the one k-point (¼, ¼, ¼) and 0.01 eV of Gaussian smearing. The meta-GGA r²SCAN and the screened hybrid HSE06 each relaxed all the atoms, at a fixed lattice. Each cell is a periodic stack of 200 to 350 atoms or so, and a charge's images are corrected for in a model of layered dielectrics. Each charge has the lowest form that a search found near that site with the charge kept at the defect. Where a level lies outside the stack's gap, one of its charges is only metastable, and may lie several eV over a form that gives its carrier to the bands. A layer's band edges are calculated apart, in the same functional on a k-mesh, and lined up by the potential at its inner atoms. They are the bulk material's, and lack a thin layer's confinement, though a monolayer's are those of the lone sheet. A crystal's have r²SCAN's shift from spin–orbit coupling, which nothing else has, and a glass's lie in the tails of its bands. Against 10 measured levels of dangling bonds at Si and SiC under SiO₂, HSE06 was 0.58 eV off on average (28% of the gap). That failed our check, as it did no better between like cases than predicting no change. On Si its +1/0 levels were on average 0.31 eV too low (28%), and its 0/−1 levels 0.13 eV too high (12%). On SiC those of a C adatom over a second-layer C, which may not be the measured centre, were 2.01 eV too high (62%). Against 46 measured levels of main-group defects in bulk crystals, placed in the middle of such stacks' channels, HSE06 gave a value for 43, and was 0.13 eV off on average (7% of the gap). That missed our marks, but beat predicting no change between like cases. Against 24 measured levels of transition metals placed likewise, HSE06 was 0.18 eV off on average (13% of the gap). That passed our check. Against 9 measured levels in insulators, which are less surely assigned, HSE06 gave a value for 7, and was 0.54 eV off on average (8% of the insulator's calculated gap), mostly too low. That missed our marks, but beat predicting no change between like cases. Against 36 measured valence offsets at insulators, HSE06 was 0.73 eV off on average (36% of their size), mostly too low. That missed our marks, but beat predicting no change between like cases. HSE06's isotropic hyperfine couplings were a median of 22% from 9 measured ones. That missed our marks, but beat predicting no change between like cases."], "members": [{"member": "8.2 Å into the InAs from interface 2, the lower cation-terminated (001) face of InAs under Al₂O₃ (at As46, which was bonded to four In)", "note": "In HSE06 these atoms have left their sites in the clean stack, by up to 1.6 Å: in charge −3, In49. The energies and levels of such a charge include that rearrangement. In a cell of twice the area, charge −2 didn't stay at the defect or gave no result, so it may be bound only by the small cell.", "HSE06": 5.87, "HISS": 6.98, "r²SCAN": 5.07}, {"member": "5.1 Å into the InAs from interface 1, the upper cation-terminated (001) face of InAs under Al₂O₃ (at As62, which was bonded to four In)", "note": "In HSE06's charge −3 a neighbouring In has moved into the vacant site and left its own, which makes another defect. So a level between such a charge and another joins two different defects. In charge +1 and 0 the atoms ended in different forms in HSE06 and r²SCAN, so part of their difference is one of structure.", "HSE06": 5.71, "HISS": 6.76, "r²SCAN": 4.95}, {"member": "2.0 Å into the InAs from interface 1, the upper cation-terminated (001) face of InAs under Al₂O₃ (at As78, which was bonded to four In)", "note": "In r²SCAN charge +1 lies 1.03 eV lower, by its relaxation alone, once the defect has moved to a site nearby, which isn't counted here. In HSE06 charge +2 lies 0.74 eV lower, by its relaxation alone, once the defect has moved to a site nearby, which isn't counted here. In HSE06 these atoms have left their sites in the clean stack, by up to 3.1 Å: in charge +3, +2, +1 and 0, As79; in charge −1, As79 and In86; in charge −2 and −3, In86. The energies and levels of such a charge include that rearrangement. In HSE06's charge +2, +1 and 0 the stack has rebonded well beyond the defect, and an atom over 5 Å away has moved by over 1 Å. Its energy and levels include that rearrangement. In HSE06's charge +3, +2, +1, 0 and −1 one of the stack's own H atoms has left its bond (In88–H100), which makes another defect. Its energy and levels include that reaction. A cell of twice the area moves HSE06's energy of charge +3 by -0.27 eV, so the values aren't converged to better than that. In a cell of twice the area, charge +3, +2, +1 and −3 relaxed to other bonds, which is part of its change there. In a cell of twice the area, charge 0 didn't stay at the defect or gave no result, so it may be bound only by the small cell.", "HSE06": 5.88, "HISS": 7.01, "r²SCAN": 5.12}], "agreement": {"margin": 0.05, "all methods": {"on_each_member's_sign": {"agree": 3, "disagree": 0}, "on_each_pair's_order": {"agree": 2, "disagree": 0, "too_close_to_tell": 1}}, "HISS against HSE06": {"on_each_member's_sign": {"agree": 3, "disagree": 0}, "on_each_pair's_order": {"agree": 2, "disagree": 0, "too_close_to_tell": 1}, "mean_difference": 1.1, "mean_absolute_difference_as_percent_of_the_mean_size": 18.8, "mean_absolute_difference_in_changes_between_members_as_percent_of_their_mean_size": 47.1}, "r²SCAN against HSE06": {"on_each_member's_sign": {"agree": 3, "disagree": 0}, "on_each_pair's_order": {"agree": 2, "disagree": 0, "too_close_to_tell": 1}, "mean_difference": -0.773, "mean_absolute_difference_as_percent_of_the_mean_size": 13.3, "mean_absolute_difference_in_changes_between_members_as_percent_of_their_mean_size": 23.5}}}, {"quantity": "the level −1/−3, in eV over the valence edge of InAs", "methods_and_checks": ["Plane-wave PAW DFT, with waves that fade out about a cutoff of 510 eV and end at 561, the one k-point (¼, ¼, ¼) and 0.01 eV of Gaussian smearing. The meta-GGA r²SCAN and the screened hybrid HSE06 each relaxed all the atoms, at a fixed lattice. Each cell is a periodic stack of 200 to 350 atoms or so, and a charge's images are corrected for in a model of layered dielectrics. Each charge has the lowest form that a search found near that site with the charge kept at the defect. Where a level lies outside the stack's gap, one of its charges is only metastable, and may lie several eV over a form that gives its carrier to the bands. A layer's band edges are calculated apart, in the same functional on a k-mesh, and lined up by the potential at its inner atoms. They are the bulk material's, and lack a thin layer's confinement, though a monolayer's are those of the lone sheet. A crystal's have r²SCAN's shift from spin–orbit coupling, which nothing else has, and a glass's lie in the tails of its bands. Against 10 measured levels of dangling bonds at Si and SiC under SiO₂, HSE06 was 0.58 eV off on average (28% of the gap). That failed our check, as it did no better between like cases than predicting no change. On Si its +1/0 levels were on average 0.31 eV too low (28%), and its 0/−1 levels 0.13 eV too high (12%). On SiC those of a C adatom over a second-layer C, which may not be the measured centre, were 2.01 eV too high (62%). Against 46 measured levels of main-group defects in bulk crystals, placed in the middle of such stacks' channels, HSE06 gave a value for 43, and was 0.13 eV off on average (7% of the gap). That missed our marks, but beat predicting no change between like cases. Against 24 measured levels of transition metals placed likewise, HSE06 was 0.18 eV off on average (13% of the gap). That passed our check. Against 9 measured levels in insulators, which are less surely assigned, HSE06 gave a value for 7, and was 0.54 eV off on average (8% of the insulator's calculated gap), mostly too low. That missed our marks, but beat predicting no change between like cases. Against 36 measured valence offsets at insulators, HSE06 was 0.73 eV off on average (36% of their size), mostly too low. That missed our marks, but beat predicting no change between like cases. HSE06's isotropic hyperfine couplings were a median of 22% from 9 measured ones. That missed our marks, but beat predicting no change between like cases."], "members": [{"member": "5.1 Å into the InAs from interface 1, the upper cation-terminated (001) face of InAs under Al₂O₃ (at As62, which was bonded to four In)", "note": "In HSE06's charge −3 a neighbouring In has moved into the vacant site and left its own, which makes another defect. So a level between such a charge and another joins two different defects. In charge +1 and 0 the atoms ended in different forms in HSE06 and r²SCAN, so part of their difference is one of structure.", "HSE06": 1.08, "HISS": 1.25, "TASK": 1.01, "r²SCAN": 0.85}, {"member": "2.0 Å into the InAs from interface 1, the upper cation-terminated (001) face of InAs under Al₂O₃ (at As78, which was bonded to four In)", "note": "In r²SCAN charge +1 lies 1.03 eV lower, by its relaxation alone, once the defect has moved to a site nearby, which isn't counted here. In HSE06 charge +2 lies 0.74 eV lower, by its relaxation alone, once the defect has moved to a site nearby, which isn't counted here. In HSE06 these atoms have left their sites in the clean stack, by up to 3.1 Å: in charge +3, +2, +1 and 0, As79; in charge −1, As79 and In86; in charge −2 and −3, In86. The energies and levels of such a charge include that rearrangement. In HSE06's charge +2, +1 and 0 the stack has rebonded well beyond the defect, and an atom over 5 Å away has moved by over 1 Å. Its energy and levels include that rearrangement. In HSE06's charge +3, +2, +1, 0 and −1 one of the stack's own H atoms has left its bond (In88–H100), which makes another defect. Its energy and levels include that reaction. A cell of twice the area moves HSE06's energy of charge +3 by -0.27 eV, so the values aren't converged to better than that. In a cell of twice the area, charge +3, +2, +1 and −3 relaxed to other bonds, which is part of its change there. In a cell of twice the area, charge 0 didn't stay at the defect or gave no result, so it may be bound only by the small cell.", "HISS": 1.64, "r²SCAN": 1.25}]}]}